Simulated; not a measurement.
{"film": "amorphous In–Ge oxide (In:Ge = 5:1)", "defect": "an oxygen vacancy", "series": "Oxygen vacancies in amorphous In–Ge oxide (In:Ge = 5:1), from site to site", "method": "Plane-wave PAW DFT in our DFT code, at the one k-point (¼, ¼, ¼) and at the film's own fixed lattice. r²SCAN found the structures, with the middle of a smooth cutoff at 330 eV in the searches and then at 540 eV. HSE06, DD-PBE0 and HISS are single points at those structures, at 510 eV. DD-PBE0 has 1/ε∞ = 0.26 of exact exchange, by the film's calculated ε∞, and HISS is a double range-separated hybrid. An even number of electrons was relaxed without spin, and then tested for a lower magnetic state in r²SCAN, but in the hybrids only at saddles with a narrow gap. \"HSE06, relaxed\" is no single point, but has each structure converged again in HSE06. At each charge DFT relaxed starting structures about the site, and for a full shell that stayed there a learned potential proposed more. The lowest form at the site was taken, which needn't be the lowest in the cell. Where hops were searched, it then settled, step by step, into any lower minimum that it reaches with its electrons kept, either over less than 0.2 eV or, if that minimum is no hop away, by a way no higher than its lowest hop. Values are for the settled form unless they say otherwise. A vacancy lies at that O site of the perfect film which is left over when all O are matched to those by the least movement, so it can move while trapped electrons stay on some of the same metals. An ionised one often settles at another site, and its main level then includes that move. Annealing, which wasn't done, would let an ionised one find lower sites and the glass close up further about it, and so raise its levels. Where no other start held two electrons, some moved metals or an O by 1 to 3 Å to make room for them, and how fast such a form arises is unknown. A formation energy has the Fermi level at the conduction edge, counts O from ½O₂ and H from ½H₂ at rest, and has Kumagai and Oba's correction for a charge's images. A level (q/q′) is the Fermi level at which those charges tie. Levels are counted from the same method's conduction edge in the perfect cell, with its atoms at rest, so a negative one is in the gap and a positive one in the band. That edge is at Γ, from a 2×2×2 mesh. Electrons that spread over more than a quarter of the atoms are the band's, and give no value. Atoms' shares and charges, lengths and harmonic wavenumbers are r²SCAN's. A free energy adds the ideal gas and three modes for each atom that comes or goes, and no other change in the film's vibrations or edges. To see whether the glass itself had relaxed, each full shell's form was undone, with any missing O put back in the best of up to 25 holes. A form one hop away wasn't, and may include such a gain. It's the end of one of the lowest few hops, and others may end lower. A metal counts as bonded to O and to H within 2.65 and 2.45 Å for In and 2.35 and 2.1 Å for Ge. A bond to O is broken or made if it passes that by 0.15 Å on both sides. Coordinates are in Å from the O, the vacant site, the H or the middle of two H.", "film's_making": "The film is modelled by 6 cubic and periodic cells of 155 atoms, with no surface and no hydrogen of their own. They're fully oxidised (In at +3, Ge at +4), so no cation dopes them, and they have no carriers. A learned potential cooled each from a melt, at 30 K/ps from 1,900 to 700 K, at no pressure. Its cations began mixed at random, and cells so small can't show whether they would separate. 1 more of this film's cells was dropped for beginning to crystallise. r²SCAN relaxed the cells to zero pressure, though a cube keeps a shear stress, mostly of 1 to 2 GPa, and aged them: it put a vacancy (neutral, and +2) or a proton at each O, or a hydride beside each metal atom, relaxed, undid that and relaxed again, and kept forms that were over 0.04 eV lower with no O–O or metal–metal bond. A wider search can still find lower ones. A sputtered or ALD film isn't made so, and its structure may differ.", "known_errors": "A random sample of defects was repeated, across some tens of amorphous oxides of In or Sn with various other cations. At the same structures, 34 r²SCAN levels differed in VASP by 0.03 eV, and 70 formation energies by 0.05 (root mean squares; 2 and 4% of the gap). From each method's conduction edge, 136 levels lay on average 0.53 eV higher in r²SCAN than in the RPA with G₀W₀'s edge, and 0.38 higher in HSE06 (20 and 14% of G₀W₀'s gap). DD-PBE0's and HISS's differed from the RPA's by 2 and 4% of it (root mean squares), though their gaps are 19 and 23% wider. None of those was a one-electron level, or that of a hydroxyl's own search. The following tests are of the same methods in amorphous In–Ga–Zn oxides, and not in this film. At 34 sites r²SCAN's search was repeated with twice the effort and another seed. Of their 60 forms, 49 kept their energy within 0.05 eV. Seven came out lower, by up to 0.4 eV (about 30% of r²SCAN's gap), and four higher, by up to 0.75. Forms in five compositions were relaxed again in cells eight times as large, in r²SCAN at the lower cutoff and with no new search. Some bare vacancies then gave their electrons to the band, and fell by 0.4 to 1.5 eV (30% of r²SCAN's gap or more), so the small cell can hold forms that a film wouldn't. They were all three neutral ones whose filled level lay within 0.3 eV of the conduction edge, three of 13 from there to 0.7, and seven of nine at +1 within 0.6, but none of 13 deeper forms. With electrons kept at the defect, 39 levels moved by 0.05 eV (root mean square; 4% of that gap), and 81 formation energies by 0.06, but 20 others, in which more than five atoms move over 0.5 Å, by 0.18 (15%). Where the ionised vacancy barely stays at its site, how far it settles depends on the search. ", "lab_check": "Nothing that this method gives for defects in this film has been checked against measurements. Against six measured amorphous oxides with Sn or Mg, HSE06's gaps were on average 31% too narrow, and HISS's and DD-PBE0's 12 and 15% off (root mean squares). What follows is of the same method in oxides of In, Ga and Zn alone. We found no measured thermodynamic level or formation energy of this defect in an amorphous film, so those and their trends with composition are unchecked. In crystalline ZnO, each method makes the vacancy deep, with no stable +1 charge, as is observed. Its filled level's depth there was 32% (1.0 eV) less than its absorption peak's energy in HSE06, which misses our bar of 0.8 eV, and 9 to 11% less in DD-PBE0 and HISS. With no bar set, 53 neutral vacancies' filled levels in amorphous InGaZnO₄ were compared with the mean optical depths of states in two sorts of transistor, which were put down to vacancies only by comparison with DFT. On average HSE06's were 17 and 31% too shallow, DD-PBE0's 36 and 13% too deep, and HISS's within 15%. HSE06's gap of amorphous InGaZnO₄ is 21% under measured ones, and DD-PBE0's and HISS's are 8 to 9% over.", "cell": {"atoms": "In50 Ge10 O95", "side_Å": 12.67, "film's_density_g/cm³": 6.45}, "site": "cell 4, site 61 (In2Ge), an O that was chosen at random, apart from its cell's others", "that_O_in_the_perfect_film": {"its_metals_(and_how_many_O_each_has)": "Ge at 1.75 Å (5 O), In at 2.15 Å (6 O), In at 2.20 Å (6 O)", "Bader_charge_e": -1.3, "electron's_potential_energy_over_the_mean_at_O_eV": -0.41, "atoms_within_3.5_Å_xyz": "O 0.00 0.00 0.00; Ge -0.86 -1.26 -0.85; In 1.03 0.02 1.89; In 0.13 2.05 -0.77; O 1.42 1.94 0.92; O -2.26 0.00 -1.53; O 0.36 -2.72 -0.49; O -0.31 -1.25 -2.54; O 2.70 -0.91 0.75; O -1.65 2.56 0.11; In 3.00 0.13 -0.99; O -2.24 -2.26 -0.31; O 1.89 1.54 -2.09; O -1.95 -1.00 2.39; O 0.96 -2.02 2.63"}, "cell's_gap_eV": {"r²SCAN": 1.29, "HSE06": 2.28, "DD-PBE0": 3.07, "HISS": 3.24, "HSE06, relaxed": 2.34}, "calculated_static_permittivity_in_the_correction": 15.0, "charges": [{"charge": "+2", "starting_structures": "29, of which 17 went to another place or bonding", "film's_change": {"furthest_move": "Ge by 1.78 Å", "move_over_0.5_Å": "3 Ge, 4 In and 7 O", "bonds_broken": "6 In–O and 3 Ge–O", "bonds_made": "8 In–O and 5 Ge–O"}, "atoms_within_3.5_Å_xyz": "O 1.19 1.48 0.70; In 0.95 -0.12 2.07; In 0.23 2.45 -0.96; O -0.34 -1.40 -2.34; O 2.51 -0.93 0.75; O -1.49 -0.94 2.37; O -2.45 -0.12 -1.67; In 2.88 0.30 -0.88; O -1.60 2.69 -0.04; O 0.45 -3.26 -0.25; O 1.86 1.61 -2.21; O -0.69 1.74 -2.89; O -2.48 -2.39 -0.38; Ge -1.99 -1.97 -2.06", "formation_energy_eV": {"r²SCAN": 2.9, "HSE06": 2.92, "DD-PBE0": 3.62, "HISS": 3.92, "HSE06, relaxed": 2.99}, "of_which_the_images'_correction_in_r²SCAN_eV": 0.28, "a_lower_form_one_hop_away": {"hop": "the vacancy moves", "barrier_in_r²SCAN_eV": 1.21, "formation_energy_eV": {"r²SCAN": 1.91, "HSE06": 2.21, "DD-PBE0": 2.93, "HISS": 3.48, "HSE06, relaxed": 2.27}, "notes": ["This site's list of hops leaves it out, as its search keeps only one for each place and each highest saddle.", "As an exception, this one was undone too, in r²SCAN at the lower cutoff, which showed no gain of the film's own of over 0.05 eV."]}}, {"charge": "+1", "starting_structures": "4, of which 1 gave electrons to the conduction band", "trapped_electrons": {"of_the_highest_filled_level": "Ge with 4 O has 33% (and gains 0.67 e)"}, "film's_change": {"furthest_move": "O by 0.75 Å", "move_over_0.5_Å": "3 O", "bonds_broken": "2 In–O", "bonds_made": "1 In–O and 2 Ge–O"}, "trapped_electrons'_Kohn–Sham_level_eV": {"r²SCAN": -0.98, "HSE06": -1.66, "DD-PBE0": -2.42, "HISS": -2.46, "HSE06, relaxed": -1.58}, "formation_energy_eV": {"r²SCAN": 4.03, "HSE06": 4.1, "DD-PBE0": 4.49, "HISS": 4.98, "HSE06, relaxed": 4.13}, "of_which_the_images'_correction_in_r²SCAN_eV": 0.09}, {"charge": "0", "starting_structures": "32, of which 2 gave electrons to the conduction band", "trapped_electrons": {"of_the_highest_filled_level": "Ge with 3 O has 23% (and gains 0.98 e), In with 5 O has 8% (and gains 0.23 e)", "closest_of_those_metals": "Ge–In at 2.77 Å, against 3.57 in the perfect film"}, "has_settled_at_another_O_site": {"its_metals_(and_how_many_O_each_has)": "Ge at 1.78 Å (5 O), In at 2.11 Å (6 O), In at 2.12 Å (6 O)", "Bader_charge_e": -1.28, "electron's_potential_energy_over_the_mean_at_O_eV": -0.15}, "from_the_chosen_site_Å": 2.85, "film's_change": {"furthest_move": "O by 1.77 Å", "move_over_0.5_Å": "1 O and 1 Ge", "bonds_broken": "1 In–O", "bonds_made": "3 In–O"}, "atoms_within_3.5_Å_xyz": "O 0.68 1.17 1.14; In 1.05 1.55 -1.02; In 1.29 -1.77 -0.08; O -1.84 1.12 0.68; O -0.38 0.46 -2.18; Ge -0.30 0.13 2.39; O -0.74 -2.39 -0.01; O 2.51 -0.06 -0.35; O 0.75 -1.42 2.01; O -1.81 -0.91 2.34; Ge -2.02 2.45 -0.36; O -0.43 3.23 -0.61; Ge -2.04 -2.35 -1.18", "trapped_electrons'_Kohn–Sham_level_eV": {"r²SCAN": -0.79, "HSE06": -1.43, "DD-PBE0": -2.17, "HISS": -2.07, "HSE06, relaxed": -1.54}, "formation_energy_eV": {"r²SCAN": 3.32, "HSE06": 3.21, "DD-PBE0": 3.24, "HISS": 3.67, "HSE06, relaxed": 3.2}, "a_lower_form_one_hop_away": {"hop": "the vacancy moves", "barrier_in_r²SCAN_eV": 1.45, "formation_energy_eV": {"r²SCAN": 3.18, "HSE06": 2.91, "DD-PBE0": 2.95, "HISS": 3.36, "HSE06, relaxed": 2.92}}, "formation_energy_at_the_chosen_site,_before_it_settles_eV": {"r²SCAN": 3.5, "HSE06": 3.25, "DD-PBE0": 3.27, "HISS": 3.51, "HSE06, relaxed": 3.25}}], "level_(+2/0)_from_the_conduction_edge_eV": {"r²SCAN": 0.21, "HSE06": 0.14, "DD-PBE0": -0.19, "HISS": -0.13, "HSE06, relaxed": 0.1}, "that_level_with_the_lower_forms_one_hop_away_eV": {"r²SCAN": 0.64, "HSE06": 0.35, "DD-PBE0": 0.01, "HISS": -0.06, "HSE06, relaxed": 0.32}, "stable_charge_at_the_conduction_edge,_before_any_hop": {"r²SCAN": "+2", "HSE06": "+2", "DD-PBE0": "0", "HISS": "0", "HSE06, relaxed": "+2"}, "those_methods_agree_on_it": false, "levels_with_every_charge_at_the_chosen_site_eV": {"(+2/0)": {"r²SCAN": 0.3, "HSE06": 0.16, "DD-PBE0": -0.18, "HISS": -0.2, "HSE06, relaxed": 0.13}, "(+2/+1)": {"r²SCAN": 1.13, "HSE06": 1.18, "DD-PBE0": 0.86, "HISS": 1.06, "HSE06, relaxed": 1.15}, "(+1/0)": {"r²SCAN": -0.53, "HSE06": -0.85, "DD-PBE0": -1.22, "HISS": -1.47, "HSE06, relaxed": -0.88}}, "correlation_energy_U_there,_the_second_electron's_level_less_the_first's_eV": {"r²SCAN": -1.66, "HSE06": -2.03, "DD-PBE0": -2.08, "HISS": -2.53, "HSE06, relaxed": -2.03}, "notes": ["At charge +2, the film doesn't go back once the defect is undone, but in r²SCAN stays 1.93 eV over where it began.", "In DD-PBE0, the other charge is the stable one after that hop."], "note_on_the_runs": "A run of rough relaxations has up to four, with the time of all and the steps of the longest.", "run_times": ["rough r²SCAN relaxations of a search, in our DFT code, 58 runs (154 to 155 atoms): 49 to 2,844 s each on 4 vCPUs (AMD EPYC, Intel Xeon).", "relaxations with a learned potential, and not DFT, 2 runs (154 atoms): 7 s each on one shared H100.", "r²SCAN relaxation and single point, in our DFT code, 7 runs (154 to 155 atoms): 197 to 610 s each on 8 vCPUs (AMD EPYC, Intel Xeon).", "single points in HSE06, DD-PBE0, HISS, with the search for lower states, in our DFT code, 6 runs (154 to 155 atoms): 39 to 128 s each on one H100.", "HSE06 relaxation and single point, in our DFT code, 6 runs (154 to 155 atoms): 19 to 54 s each on one H100.", "the molecule O₂ in each method, in our DFT code (2 atoms): 46 s on one H200.", "r²SCAN force constants by finite differences, in our DFT code (155 atoms): 326 s on 8 vCPUs (Intel Xeon).", "r²SCAN saddle search and single point, in our DFT code (154 atoms): 280 s on 8 vCPUs (Intel Xeon).", "single points in r²SCAN, HSE06, DD-PBE0, HISS, with the search for lower states, in our DFT code (155 atoms): 99 s on one H100.", "single points in HSE06, with the search for lower states, in our DFT code (155 atoms): 52 s on one H100."]}